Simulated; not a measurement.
{"material": "amorphous Ta₅₀Si₄₃Ti₇ oxide", "nominal_atomic_percent": {"O": 69.23, "Si": 13.23, "Ta": 15.38, "Ti": 2.15}, "how_its_cells_were_made": "The learned potential PET-MAD-S 1.6 cooled 6 melts of about 101 atoms (starting temperature 4200 to 4500 K) at 92 to 99 K/ps, with its pressure corrected to DFT's, to 45% of their starting temperature, and then to 300 K in a few ps. VASP, in r²SCAN+rVV10 without spin, then relaxed each glass's atoms and volume at 0 K. Springs kept the hot anions from pairing. So fast a quench leaves more disorder than a real glass has, and the composition may really crystallise or unmix.", "cell": "Number 3 of 6. One cell's values scatter about the glass's.", "atoms_in_the_cell": {"O": 72, "Si": 14, "Ta": 16, "Ti": 2}, "structure": {"method": "A learned potential's quench, last relaxed in r²SCAN+rVV10 by our DFT code.", "cubic_cell_side_angstrom": 11.427, "positions_angstrom": {"O": [[5.35, 0.27, 4.1], [7.18, 7.54, 9.24], [7.87, 1.69, 10.16], [0.92, 4.71, 7.58], [3.77, 1.8, 11.35], [4.67, 7.99, 9.94], [2.84, 3.29, 9.21], [6.62, 9.28, 11.05], [4.4, 5.93, 4.14], [9.66, 7.64, 8.5], [3.8, 4.26, 6.75], [9.02, 1.87, 1.4], [0.76, 8.92, 9.53], [8.46, 7.02, 6.23], [11.29, 10.93, 8.24], [8.46, 5.73, 1.46], [9.46, 3.34, 5.72], [11.01, 0.34, 5.7], [11.21, 7.08, 6.55], [0.16, 0.22, 2.48], [5.79, 3.14, 10.01], [9.14, 8.09, 11.04], [4.49, 1.18, 6.43], [4.71, 10.01, 6.04], [0.26, 6.9, 11.18], [7.52, 10.25, 5.04], [9.66, 11.2, 10.4], [10.05, 7.86, 2.0], [9.14, 5.79, 10.31], [6.13, 8.05, 5.06], [9.96, 10.32, 3.82], [4.48, 5.39, 9.63], [1.6, 8.88, 5.76], [6.47, 2.4, 5.23], [0.39, 7.26, 4.08], [11.31, 9.75, 0.43], [6.1, 4.96, 2.3], [9.76, 9.25, 6.49], [11.23, 5.41, 1.7], [8.5, 0.58, 6.93], [11.13, 4.8, 4.35], [4.15, 2.66, 4.16], [1.07, 1.83, 7.76], [3.82, 9.28, 3.7], [1.99, 2.01, 2.85], [6.15, 5.73, 6.12], [2.41, 6.82, 2.34], [10.65, 2.49, 3.43], [2.11, 11.35, 4.37], [4.61, 7.43, 1.66], [5.85, 9.74, 8.42], [2.43, 4.47, 3.24], [7.63, 6.37, 3.9], [6.35, 9.56, 2.44], [4.08, 7.06, 7.57], [2.65, 10.91, 7.06], [3.77, 4.58, 0.76], [1.85, 2.95, 5.41], [2.33, 8.59, 0.15], [1.23, 9.12, 2.63], [3.74, 11.04, 9.49], [1.38, 0.28, 10.67], [2.56, 11.11, 1.7], [5.87, 0.94, 8.55], [2.29, 6.37, 5.61], [4.41, 10.09, 0.73], [9.25, 10.83, 1.57], [8.55, 4.05, 3.41], [8.66, 1.08, 4.41], [7.43, 2.94, 7.87], [2.34, 6.85, 9.58], [6.67, 0.11, 0.73]], "Si": [[8.7, 7.25, 9.72], [2.58, 3.0, 3.99], [6.03, 10.04, 0.92], [9.95, 3.73, 4.2], [7.11, 6.8, 5.36], [1.03, 7.37, 5.58], [5.07, 1.6, 4.98], [6.09, 8.68, 9.63], [1.39, 7.78, 10.49], [9.76, 7.68, 6.91], [1.72, 0.44, 2.87], [6.73, 2.17, 9.13], [3.89, 6.82, 9.16], [7.65, 5.24, 2.75]], "Ta": [[4.3, 5.71, 2.28], [8.04, 2.25, 6.22], [5.88, 9.8, 4.3], [9.78, 0.9, 2.91], [3.2, 0.1, 11.25], [2.99, 8.68, 1.94], [9.93, 6.51, 0.52], [4.09, 3.74, 10.48], [8.42, 0.58, 0.17], [4.63, 11.12, 7.76], [10.83, 9.5, 2.2], [2.04, 3.43, 7.35], [0.87, 5.71, 3.13], [9.32, 10.81, 5.61], [11.43, 10.56, 10.11], [4.2, 5.88, 6.06]], "Ti": [[0.87, 0.26, 7.0], [2.92, 10.02, 5.31]]}}, "density": {"method": "The volume that VASP's r²SCAN+rVV10 gave after the learned potential's quench.", "known_error": "It was 4% from the measured density (root mean square) in 45 oxide glasses and dense films.", "g_per_cm3": 5.05}, "thermal_conductivity": {"method": "Calculated by the harmonic theory of Allen and Feldman, in r²SCAN+rVV10 without spin, by our plane-wave PAW DFT code. That relaxed the cell's atoms again at its volume, to 0.003 eV/Å, and found its force constants by perturbation theory, at 500 eV and Γ. They were interpolated to 4×4×4 wavevectors, with the long-ranged forces of the Born charges. A mode's diffusivity sums its couplings to the others by the heat flux, and we gave that sum's delta function a Gaussian's standard deviation of 1.2 meV, which is four spacings of the lower half of the modes. The modes have Bose–Einstein statistics, and the structure is frozen at every temperature. Anharmonicity, the long free paths of sound waves, any electrons' heat and a film's interfaces are left out.", "known_error": "It usually reads low, and it failed its check on films. For about 55 bulk oxide glasses at room temperature, it gave a median 0.8 of the measured value, and 0.65 to 1.1 for eight in ten. About a quarter of those were measured as diffusivities, which we multiplied by our own heat capacities. For 19 oxide and nitride films the median was 0.8 too, but that range was 0.5 to 1.6, and it predicted the changes between one laboratory's films no better than assuming none. In–Zn and In–Ga–Zn oxides read 0.45 to 0.75, and no oxide of Hf or Zr could be checked. Other temperatures are nearly unchecked, and the cold values can be much lower still, as Si₃N₄'s was at 100 K.", "at_300_k_w_per_m_k": 0.641, "along_x_y_and_z_at_300_k_w_per_m_k": [0.698, 0.541, 0.684], "by_temperature_w_per_m_k": {"100 K": 0.344, "150 K": 0.456, "200 K": 0.536, "250 K": 0.595, "300 K": 0.641, "400 K": 0.706, "500 K": 0.747, "600 K": 0.774}}, "dielectric_response": {"method": "Perturbation theory in r²SCAN+rVV10 by our DFT code, on a shifted 2×2×2 mesh, with the ions' part from the harmonic modes at Γ. One soft mode can dominate that part in a cell.", "known_error": "These weren't themselves checked against measurements. In 356 oxide cells both constants were a median 2% above those of a method in VASP, whose static constant erred by about 25% against measured oxides. That one was 1.6 to 1.8 times too high for five of nine films with much La or Zr, and only 0.4 to 0.6 of the four highest measured constants, those of Nb₂O₅, SrTa₂O₆, LaLuO₃ and a bismuth borate.", "electronic_dielectric_constant": 3.26, "static_dielectric_constant": 10.4, "mean_born_charges_e": {"O": -2.1, "Si": 3.77, "Ta": 5.6, "Ti": 4.39}}, "run_times": ["r²SCAN+rVV10 relaxation, perturbation theory with a field and Allen–Feldman sums in our DFT code (104 atoms): 580 s on 16 vCPUs (AMD EPYC)."]}